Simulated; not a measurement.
{"formula": "MgV8O20", "space_group": "Pm", "property": "relaxed structure and formation energy", "method": {"name": "r²SCAN+U+rVV10 (U = 1 eV on V)", "program": "dft", "known_error": "On oxides and halides with a U in our tests, it missed measured formation enthalpies by 0.03 eV per atom and volumes by 2% on average. Its competing phases and elements may have used any of our builds. Put on one zero, their energies agreed within 0.13 meV per atom in nine of ten, but about one magnetic run in fifty ended in another state."}, "notes": ["The hull is built from a list of measured and predicted phases of these elements, in the same method. Most of those were relaxed by a learned potential and then loosely by DFT, which in a few left the potential's cell as it was.", "The energies of the metals with a U, and of O₂, F₂ and Cl₂, each have a shift that is fitted to measured formation enthalpies.", "The states at the Fermi level are averaged over about 0.1 eV.", "A label such as V1 counts that element's sites, in the structure's order.", "The formation energy is relative to hcp Mg, V's fitted energy and O₂'s fitted energy.", "r²SCAN+U+rVV10 can choose the wrong magnetic order, or give one to a crystal that really has none.", "A U can give moments to a compound with one d electron that really has none, as it does the metal SrVO₃, and VO₂, whose ions really pair."], "caution": "Some of these results are doubtful; see the notes after them.", "structure": {"cell": {"a": 9.855, "b": 3.591, "c": 9.905, "beta": 88.71}, "sites": [["Mg", "1a", 0.0323, 0, 0.0374], ["V", "1a", 0.1274, 0, 0.7146], ["V", "1a", 0.3275, 0, 0.1156], ["V", "1a", 0.6292, 0, 0.1921], ["V", "1a", 0.8111, 0, 0.8066], ["V", "1b", 0.1837, 0.5, 0.3267], ["V", "1b", 0.3756, 0.5, 0.6906], ["V", "1b", 0.684, 0.5, 0.5959], ["V", "1b", 0.8717, 0.5, 0.2498], ["O", "1a", -0.0046, 0, 0.844], ["O", "1a", 0.0406, 0, 0.5839], ["O", "1a", 0.1832, 0, 0.256], ["O", "1a", 0.2322, 0, -0.0176], ["O", "1a", 0.3243, 0, 0.67], ["O", "1a", 0.497, 0, 0.0658], ["O", "1a", 0.5349, 0, 0.323], ["O", "1a", 0.6842, 0, 0.656], ["O", "1a", 0.751, 0, 0.9575], ["O", "1a", 0.8223, 0, 0.2532], ["O", "1b", 0.0123, 0.5, 0.3666], ["O", "1b", 0.1796, 0.5, 0.7439], ["O", "1b", 0.262, 0.5, 0.4645], ["O", "1b", 0.3234, 0.5, 0.1759], ["O", "1b", 0.4579, 0.5, 0.8247], ["O", "1b", 0.5106, 0.5, 0.5643], ["O", "1b", 0.6831, 0.5, 0.1734], ["O", "1b", 0.7598, 0.5, 0.4514], ["O", "1b", 0.8141, 0.5, 0.7432], ["O", "1b", 0.978, 0.5, 0.1057]], "relaxed_in": "r²SCAN+U+rVV10 (U = 1 eV on V)", "before_relaxation": {"source": "a calculated one from the Materials Project", "space_group": "Pm", "cell": {"a": 10.04, "b": 3.667, "c": 11.349, "beta": 91.62}, "sites": [["Mg", "1a", 0, 0, 0], ["V", "1a", 0.1322, 0, 0.7048], ["V", "1a", 0.3149, 0, 0.1392], ["V", "1a", 0.629, 0, 0.1981], ["V", "1a", 0.8247, 0, 0.7944], ["V", "1b", 0.1835, 0.5, 0.3259], ["V", "1b", 0.3804, 0.5, 0.6973], ["V", "1b", 0.6842, 0.5, 0.6142], ["V", "1b", 0.8783, 0.5, 0.2113], ["O", "1a", 0.019, 0, 0.8254], ["O", "1a", 0.039, 0, 0.5871], ["O", "1a", 0.2017, 0, 0.2744], ["O", "1a", 0.2097, 0, 0.0241], ["O", "1a", 0.3265, 0, 0.676], ["O", "1a", 0.4845, 0, 0.0931], ["O", "1a", 0.5562, 0, 0.3221], ["O", "1a", 0.6821, 0, 0.6686], ["O", "1a", 0.7973, 0, 0.9398], ["O", "1a", 0.8264, 0, 0.2316], ["O", "1b", 0.0092, 0.5, 0.3328], ["O", "1b", 0.1849, 0.5, 0.7268], ["O", "1b", 0.2471, 0.5, 0.4576], ["O", "1b", 0.3156, 0.5, 0.1899], ["O", "1b", 0.4626, 0.5, 0.8215], ["O", "1b", 0.5035, 0.5, 0.5862], ["O", "1b", 0.6799, 0.5, 0.1743], ["O", "1b", 0.75, 0.5, 0.4864], ["O", "1b", 0.8262, 0.5, 0.7348], ["O", "1b", 0.9725, 0.5, 0.0843]]}}, "values": {"formation_energy_eV_per_atom": -2.336, "energy_above_hull_meV_per_atom": 58, "band_gap_eV": 0.0, "states_at_fermi_level_per_eV_per_atom": 0.15, "unenhanced_sommerfeld_coefficient_mJ_per_K2_per_mol_of_atoms": 0.35, "density_g_per_cm3": 3.56, "volume_Å3_per_atom": 12.09, "magnetic_order": "ferromagnetic", "kind_of_order_is_decided_in_this_method": false, "net_moment_μB_per_formula_unit": 2.0, "dimensions_of_bonding": 3, "is_polar": true, "nearest_neighbours_Å": {"V–O": 1.57, "Mg–O": 1.96}, "neighbours": {"Mg": "5 O (4 at 1.96 to 2.03 and 1 at 2.65 Å) [2 more O at 2.90 to 2.94 Å]", "V1, V3, V4 and V6": "5 O (1 at 1.57 to 1.59 and 4 at 1.81 to 2.01 Å) [distorted VO₅ square pyramid; more O from 2.53 Å]", "V2, V5 and V7": "5 O at 1.58 to 2.01 Å [VO₅ square pyramid]", "V8": "6 O at 1.75 to 2.26 Å [VO₆ octahedron, uneven bonds, angles 76 to 103°]", "O1": "2 V at 1.81 and 1.86 Å and 1 Mg at 1.96 Å", "O2, O7, O9, O13 and O15": "1 V at 1.57 to 1.59 Å", "O3": "3 V (2 at 1.93 and 1 at 1.97 Å) and 1 Mg at 2.65 Å", "O4": "1 V at 1.64 Å and 1 Mg at 2.03 Å", "O5, O8, O10, O12, O14, O17 and O19": "3 V at 1.86 to 2.02 Å", "O6, O11 and O16": "2 V at 1.73 to 1.83 Å (120 to 127° apart)", "O18": "2 V at 1.60 and 2.26 Å (179° apart)", "O20": "1 V at 1.75 Å and 2 Mg at 1.99 Å"}, "shortest_distances_of_other_pairs_Å": {"Mg–V": 3.03, "V–V": 3.04, "Mg–Mg": 3.59}, "lowest_mixture_of_other_formulas": [{"formula": "V2O5", "space_group": "P4/n", "share_of_atoms": 0.483, "formation_energy_eV_per_atom": -2.272, "structure_is_from": "our own calculations"}, {"formula": "MgV2O6", "space_group": "Pbcn", "share_of_atoms": 0.31, "formation_energy_eV_per_atom": -2.531, "structure_is_from": "the Materials Project"}, {"formula": "VO2", "space_group": "P2_1/c", "share_of_atoms": 0.207, "formation_energy_eV_per_atom": -2.473, "structure_is_from": "our own calculations"}], "energy_above_that_mixture_meV_per_atom": 58}, "notes_on_the_results": {"notes": ["DFT reaches this structure both by itself and after a learned potential has taken the relaxation's first steps. No distortion of lower symmetry was looked for, except any that an order of spins or orbitals brings, so the crystal may be unstable against one.", "The crystal's relaxation moved far from the starting structure.", "Through its 5 O, Mg shares an edge with 1 V, and corners with 2 Mg (Mg–O–Mg 129°) and 6 V. Through its 5 to 6 O, each V shares edges with 0 to 1 Mg and 2 V, and corners with 0 to 2 Mg and 3 to 4 V (V–O–V 120 to 179°).", "The crystal's strongest bonds, judged by their lengths, formed layers before its relaxation, and now form a three-dimensional network. A bond that joins them, V–O, has shortened from 3.41 to 2.26 Å.", "The V₂O₅ in the mixture lies 12 meV per atom below a measured form, which is in space group Pmmn (COD 2020756).", "The MgV₂O₆ in the mixture lies 5 meV per atom below a measured form, which is in space group C2/m (COD 1522587).", "No other structure of this formula was found to lie lower.", "The magnetic order is undecided, since the lowest states are too close to rank with confidence.", "Occupations of the d shells' natural orbitals, out of 1 for each spin, with U = 1 eV on V: V1, majority 0.40, 0.36, 0.33, 0.32, 0.31 and minority 0.39, 0.32, 0.31 × 2, 0.17; V2, majority 0.41, 0.37, 0.35, 0.31, 0.28 and minority 0.36, 0.34, 0.29, 0.28, 0.20; V3, majority 0.40, 0.38, 0.33, 0.32, 0.31 and minority 0.38, 0.31 × 2, 0.29, 0.17; V4, majority 0.66, 0.38, 0.32, 0.31, 0.28 and minority 0.34, 0.28 × 2, 0.27, 0.12. Other sites are left out.", "The electrons with a U may settle in several states, and this is the lowest that a search found in this cell.", "Its Fermi level lies about 0.9 eV above a gap of about 1.3 eV, with 2 electrons between them for every 29 atoms.", "The crystal comes out as a metal with its U, which suits insulators: a U favours moments, and an order of charges or orbitals that would open a gap can be missed."]}, "run_times": {"relaxation_and_ground_state": ["The learned potential PET-OMat, first guess at the structure, which DFT may not use (29 atoms): 15 s on 4 vCPUs (AMD EPYC).", "r²SCAN+U+rVV10 single point, 35 runs: from 18 s (29 atoms, 24 k-points, spin-polarised) to 8.1 min (58 atoms, 160 k-points, spin-polarised) on 16 vCPUs (AMD EPYC), summing to 44 min.", "r²SCAN+U+rVV10 search for the lowest filling of the orbitals, 3 runs (29 atoms, spin-polarised, light settings): from 40 s (8 k-points) to 4.5 min (6 k-points) on 4 vCPUs (AMD EPYC), summing to 7.8 min.", "r²SCAN+U+rVV10 relaxation, 8 runs: from 37 s (29 atoms, 40 k-points, spin-polarised, 3 steps) to 21 min (58 atoms, 64 k-points, spin-polarised, 19 steps) on 16 vCPUs (AMD EPYC), summing to 39 min.", "r²SCAN+U+rVV10 single point (29 atoms, 72 k-points, spin-polarised, light settings): 94 s on 16 vCPUs (AMD EPYC).", "r²SCAN+U+rVV10 single point with band energies, 2 runs (29 atoms, 320 k-points, spin-polarised): 1.7 min (bands at 31 k-points) and 3.0 min (bands at 205 k-points) on 16 vCPUs (AMD EPYC).", "Together these used 24 vCPU-hours."]}}